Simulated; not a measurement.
{"formula": "InU3O10", "space_group": "P-1", "property": "altermagnetism and spin splitting", "method": {"name": "r²SCAN+U (U = 1 eV on uranium)", "program": "dft", "known_error": "Its classing of a given order agreed with a second analysis for all 137 antiferromagnets in our tests, so it is as sure as the calculated order and structure."}, "notes": ["These values belong to the calculated collinear order, which may well not be the real one, and another order would have others.", "The values leave out spin–orbit coupling.", "The remaining notes are on the crystal's structure and ground state.", "The moments on uranium are the spins alone, without the orbital moment, which opposes the spin and is usually as large or larger. The real moments on uranium, and their order, may be quite different, or they may vanish.", "In our tests on UO₂, CeO₂ and CeF₃, the gap in r²SCAN+U was about 1 to 3 eV too narrow (against the measured gaps in Chen and Kaltsoyannis, J. Phys. Chem. C 126, 11426, 2022; Lukens et al., Chemical Science, 2023; and Itoh et al., Journal of Luminescence, 2009).", "With spin–orbit coupling a gap in r²SCAN+U is usually too narrow, so it needn't be nearer the real one than the gap without.", "r²SCAN+U can choose the wrong magnetic order, or give one to a crystal that really has none."], "caution": "The crystal's structure or ground state is in some doubt; see the notes after the results.", "structure": {"cell": {"a": 5.646, "b": 5.654, "c": 7.712, "alpha": 70.74, "beta": 70.46, "gamma": 72.93}, "sites": [["In", "1a", 0, 0, 0], ["U", "1b", 0, 0, 0.5], ["U", "2i", 0.4693, 0.5419, 0.2381], ["O", "2i", 0.1085, 0.8962, 0.2509], ["O", "2i", 0.2378, 0.3208, 0.3537], ["O", "2i", 0.3024, 0.2393, 0.8621], ["O", "2i", 0.3089, 0.6813, 0.9599], ["O", "2i", 0.3171, 0.7041, 0.5399]], "relaxed_in": "r²SCAN+U (U = 1 eV on uranium)", "starting_structure": "a guess, made by putting other elements into another crystal's structure, and relaxing or resizing it with learned potentials"}, "values": {"is_altermagnet": false, "largest_spin_moment_within_a_sphere_μB": 0.86}, "ground_state": {"method": "r²SCAN+U", "program": "dft", "energy_above_hull_meV_per_atom": 0, "magnetic_order": "antiferromagnetic", "kind_of_order_is_decided_in_this_method": false}, "notes_on_the_results": {"notes": ["In the calculated order, spins are opposed in half of the U1–U1 pairs at 5.65 Å and in all at 6.72 Å. An element's sites are numbered as they come in the structure. The real crystal's pattern can be another.", "It isn't an altermagnet, since a translation takes one spin's atoms to the other's, which makes the two spins' bands the same at every k-point. None of the orders that were searched is one.", "The remaining notes are on the crystal's structure and ground state.", "The magnetic order is undecided, since the lowest states are too close to rank with confidence."]}}